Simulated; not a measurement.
{"formula": "Ti2MnIr2AuGa2", "space_group": "Pmm2", "property": "plasma frequency and Fermi velocity", "method": {"name": "r²SCAN", "program": "The DFT code and BoltzTraP2 26.3.1", "known_error": "In our tests on 28 metals, its plasma frequencies missed the measured ones by 13% in the median and were mostly too high, most of all in the magnets Fe and FeSn, at 1.7 and 2.6 times the measured."}, "notes": ["BoltzTraP2 interpolated the bands from 1030 irreducible k-points. The sums over the Fermi surface are at 300 K, without spin–orbit coupling. The plasma frequency is Drude's, unscreened. All electrons are taken to have one mean free path λ, which isn't calculated. Correlations that make electrons heavier are left out.", "These are the figures of the magnetic order that is given, and can change much with that order.", "The remaining notes are on the crystal's structure and ground state.", "r²SCAN can give a metal moments that are too large, or that the real one lacks, and can choose the wrong order."], "structure": {"cell": {"a": 3.867, "b": 4.108, "c": 7.446}, "sites": [["Ti", "1a", 0, 0, 0], ["Ti", "1d", 0.5, 0.5, 0.492], ["Mn", "1b", 0, 0.5, 0.2498], ["Ir", "1b", 0, 0.5, 0.7698], ["Ir", "1c", 0.5, 0, 0.2302], ["Au", "1c", 0.5, 0, 0.7313], ["Ga", "1a", 0, 0, 0.4746], ["Ga", "1d", 0.5, 0.5, 0.0088]], "relaxed_in": "r²SCAN", "starting_structure": "a calculated one from the Open Quantum Materials Database"}, "values": {"plasma_frequency_eV": 2.07, "rms_fermi_velocity_1e5_m_per_s": 3.37, "resistivity_times_mean_free_path_1e-16_ohm_m2": 39.9, "lowest_plasma_frequency_eV": 1.37, "highest_plasma_frequency_eV": 2.69, "resistivity_times_mean_free_path_along_best_axis_1e-16_ohm_m2": 23.4, "resistivity_times_mean_free_path_along_worst_axis_1e-16_ohm_m2": 91.2}, "ground_state": {"method": "r²SCAN", "program": "dft", "energy_above_hull_meV_per_atom": 150, "magnetic_order": "antiferromagnetic"}, "notes_on_the_results": {"notes": ["The plasma frequency is 2.69 eV along a, 1.93 along b and 1.37 along c, with a root mean square of 2.07. On their own k-mesh, these sums have 0.21 states per eV and atom at the Fermi level.", "The resistivity times λ is 23.4 × 10⁻¹⁶ Ω m² along a, 46.5 along b and 91.2 along c, with a harmonic mean of 39.9.", "The remaining notes are on the crystal's structure and ground state.", "The crystal's relaxation began in space group P-4m2 with 8 atoms in the primitive cell, and didn't keep that symmetry."]}, "run_times": {"this_property": ["r²SCAN single point with band energies, 8 runs (16 atoms, 396 k-points, spin-polarised): from 60 s (bands at 63 k-points) to 2.9 min (bands at 320 k-points) on 16 vCPUs (AMD EPYC), summing to 17 min.", "BoltzTraP2, band interpolation and Boltzmann transport, 4 runs (16 atoms, 16 bands): from 4 s (63 irreducible k-points) to 13 s (1,030 irreducible k-points) on 4 vCPUs (Intel Xeon), summing to 25 s.", "Together these used 4.6 vCPU-hours."]}}